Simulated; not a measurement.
{"formula": "NiRhVS4", "space_group": "Imma", "property": "Bader charges", "method": {"name": "r²SCAN, with Bader's analysis of the density", "program": "our DFT code", "known_error": "In our tests on over 100 crystals, our DFT code's and VASP's mean charges of an element differed by 0.01 e in the median, and by about 0.3 e at most, in perchlorates, where our DFT code's match a calculation with all the electrons."}, "notes": ["Sites are numbered by element in the order of the structure's list, and are given only where an element's atoms differ by 0.05 e or more.", "A Bader charge is not an oxidation state: in a salt it's usually smaller, and in an alloy it also counts how the atoms share the space.", "Our own script averages the atoms' charges, and gives any maximum of the density on a bond between two like atoms of a non-metal or metalloid to those atoms.", "Electrons between the atoms, as in an electride, count as an atom's unless the density has a maximum there.", "The remaining notes are on the crystal's structure and ground state.", "Without a U, r²SCAN can turn an insulating sulfide or selenide with moments into a metal, as r²SCAN did GaV₄S₈ in our tests, though most such metals had no gap in HSE06 either.", "r²SCAN can give a metal moments that are too large, or that the real one lacks, and can choose the wrong order."], "structure": {"cell": {"a": 6.683, "b": 7.107, "c": 9.749}, "sites": [["Ni", "4e", 0, 0.25, 0.632], ["Rh", "4a", 0, 0, 0], ["V", "4c", 0.25, 0.25, 0.25], ["S", "8h", 0, 0.0107, 0.2453], ["S", "8i", 0.2389, 0.25, 0.0039]], "relaxed_in": "r²SCAN", "starting_structure": "a calculated one from the Alexandria database"}, "values": {"mean_charges_e": {"Ni": 0.66, "Rh": 0.6, "V": 1.54, "S": -0.7}, "charges_of_unlike_sites_e": {"S1": -0.78, "S2": -0.62}, "mean_basin_volumes_Å3": {"Ni": 12.7, "Rh": 13.9, "V": 9.2, "S": 20.0}}, "ground_state": {"method": "r²SCAN", "program": "our DFT code", "energy_above_hull_meV_per_atom": 22, "magnetic_order": "ferrimagnetic"}, "run_times": {"this_property": ["Our DFT code, r²SCAN single point with Bader charges (14 atoms, 384 k-points, spin-polarised): 48 s on 16 vCPUs (AMD EPYC)."]}}